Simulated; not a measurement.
{"formula": "Na3Ag(NO3)4", "space_group": "R32", "property": "spin–orbit splittings at the band edges", "method": {"name": "r²SCAN with spin–orbit coupling", "program": "dft", "known_error": "In our tests on 11 semiconductors with no atom heavier than tellurium, r²SCAN's split-off energies were typically 5% under the measured ones (in Carrier and Wei, arXiv:cond-mat/0403409), while its gaps are usually too narrow, and its spin splittings have had only one test against measurement (Sakano et al., arXiv:1205.3005)."}, "notes": ["The bands, and so the gap, were made self-consistent with spin–orbit coupling, with no atom moved.", "Coordinates of k are in the reciprocal axes of the conventional cell.", "The remaining notes are on the crystal's structure and ground state.", "r²SCAN puts Cu's and Ag's filled d levels too high, so such a compound's gap is typically 0.8 to 1.5 eV too narrow, and can close."], "values": {"r²SCAN_gap_without_the_coupling_eV": 2.8, "r²SCAN_gap_with_the_coupling_eV": 2.73, "valence_top_at": "near k = (0, 1, 0.25)", "conduction_bottom_at": "zone-boundary point k = (0, 1, 0.5)", "valence_spin_splitting_meV": 69, "valence_spin_splitting_coefficient_α_eV_Å": 0.23, "conduction_spin_splitting_meV": 0, "conduction_spin_splitting_coefficient_α_eV_Å": "under 0.05"}, "structure": {"cell": {"a": 10.232, "c": 8.38}, "sites": [["Na", "9d", 0.5214, 0, 0], ["Ag", "3a", 0, 0, 0], ["N", "3b", 0, 0, 0.5], ["N", "9e", 0.478, 0, 0.5], ["O", "9e", 0.5997, 0, 0.5], ["O", "9e", 0.8778, 0, 0.5], ["O", "18f", 0.0219, 0.2109, 0.8272]], "relaxed_in": "r²SCAN", "starting_structure": "a calculated one from the Alexandria database"}, "ground_state": {"method": "r²SCAN", "program": "dft", "energy_above_hull_meV_per_atom": 9, "magnetic_order": "none"}, "notes_on_the_results": {"notes": ["Without the coupling, neither edge is a threefold level that lies clear of the other bands, so no split-off energy is given.", "Spins at the valence edge: the band's two branches lie 69 meV apart. The edge lies 0.187 Å⁻¹ from the zone-boundary point k = (0, 1, 0.5), where time reversal makes them meet, and 23 meV higher than the band there. Near that point they part by 2αk, with a linear coefficient α of 0.23 eV Å along [0 0 1] and next to nothing across it. The spins keep mostly to one axis, along [0 0 1]. Their component along it makes up 100% of their squared length, with each direction of k weighted by its splitting squared. Rashba's pattern makes up 0% of the spins' squared length, with the same weights.", "Spins at the conduction edge: the band's two branches lie within 1 meV of each other. Near the zone-boundary point k = (0, 1, 0.5) they have no splitting that is linear in k, or one with a coefficient under 0.05 eV Å."]}, "run_times": {"this_property": ["r²SCAN+SOC single point with band energies (20 atoms, 54 k-points, with a search for the band edges over many further k-points): 42 s on 16 vCPUs (Intel Xeon)."]}}